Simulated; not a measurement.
{"formula": "Bi2AsS2", "space_group": "C2/m", "property": "a calculation that gave no result", "of": {"calculation": "a calculation of masses in HSE06", "settings": {"carriers": "both"}}, "method": {"name": "a calculation of masses in HSE06, for the crystal as relaxed in r²SCAN+rVV10", "program": "dft"}, "notes": ["The remaining notes are on the crystal's structure and ground state.", "The ground state's two gaps alone don't show whether spin–orbit coupling has inverted the bands.", "Without spin–orbit coupling, the gap in r²SCAN+rVV10 of a compound of Pb, Bi or Po can be far wider than the real one, as it is in PbTe and Bi₂Te₃.", "With spin–orbit coupling a gap in r²SCAN+rVV10 is usually too narrow, unless the bands are inverted, so it needn't be nearer the real one than the gap without."], "structure": {"cell": {"a": 10.841, "b": 4.057, "c": 12.698, "beta": 112.95}, "sites": [["Bi", "4i", 0.087, 0, 0.3975], ["Bi", "4i", 0.2736, 0, 0.8331], ["As", "4i", 0.1152, 0, 0.0088], ["S", "4i", 0.3317, 0, 0.4211], ["S", "4i", 0.4736, 0, 0.7634]], "relaxed_in": "r²SCAN+rVV10", "starting_structure": "a calculated one, made by putting other elements into a structure from the Materials Project or the Crystallography Open Database and relaxing it with the learned potential PET-OMat"}, "ground_state": {"method": "r²SCAN+rVV10", "program": "dft", "energy_above_hull_meV_per_atom": 15, "magnetic_order": "none"}, "notes_on_the_results": {"notes": ["It was stopped before it finished."]}, "run_times": {"this_calculation": ["r²SCAN single point with band energies, 2 runs (10 atoms, 25 k-points, bands at 78 k-points): 62 s each on 4 vCPUs (Intel Xeon).", "r²SCAN+SOC single point with band energies, 10 runs (10 atoms, 25 k-points): from 26 s (bands at 34 k-points) to 66 s (bands at 37 k-points) on 16 vCPUs, summing to 7.4 min.", "r²SCAN+SOC single point with band energies, 7 runs (10 atoms, 25 k-points): from 34 s (bands at 3 k-points) to 1.9 min (bands at 2 k-points) on 4 vCPUs, summing to 11 min.", "HSE06+SOC single point with band energies, 61 runs (10 atoms, 36 k-points): from 10 min (bands at 1 k-point) to 2.0 h (bands at 13 k-points) on 16 vCPUs, summing to 78 h.", "Together these used 1258 vCPU-hours."]}}